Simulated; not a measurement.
{"formula": "Li2ThSnSe4", "space_group": "P2/m", "property": "Mössbauer parameters", "of": {"nucleus": "119Sn"}, "method": {"name": "r²SCAN+rVV10", "program": "dft", "known_error": "In our tests its isomer shifts missed 27 measured ones by 0.12 mm/s on average, and its splittings were typically a quarter off, and too large for tin(II)."}, "notes": ["The parameters are for atoms at rest. Velocities are for the γ ray of 23.87 keV. The splitting has the sign of eQVzz, for the excited level's tabulated quadrupole moment Q of −132 mb (Stone, IAEA, INDC(NDS)-0833, 2021).", "The isomer shift is against CaSnO₃ or SnO₂, from the density at the nucleus by a straight line that is fitted to the measured shifts of 27 sites. How well it ranks similar crystals hasn't been tested.", "Spin–orbit coupling is left out, which can move the gradients at and beside Th and Sn. In our tests it moved some heavy elements' by next to nothing, and Bi's in Bi₂Se₃ by over half."], "caution": "The crystal's structure or ground state is in some doubt; see the notes after the results.", "values": {"sites": {"Sn": {"isomer_shift_mm_per_s": 3.94, "quadrupole_splitting_mm_per_s": -0.21, "Vzz_1e21_V_per_m2": 2.46, "asymmetry": 0.4, "Vzz_axis": "towards a neighbouring Se"}}}, "structure": {"cell": {"a": 6.805, "b": 4.201, "c": 7.332, "beta": 110.22}, "sites": [["Li", "1a", 0, 0, 0], ["Li", "1f", 0, 0.5, 0.5], ["Th", "1e", 0.5, 0.5, 0], ["Sn", "1g", 0.5, 0, 0.5], ["Se", "2m", 0.2409, 0, 0.7528], ["Se", "2n", 0.2413, 0.5, 0.2373]], "relaxed_in": "r²SCAN+rVV10", "starting_structure": "a calculated one from the Alexandria database"}, "ground_state": {"method": "r²SCAN+rVV10", "program": "dft", "energy_above_hull_meV_per_atom": 51, "magnetic_order": "none"}, "notes_on_the_results": {"notes": ["By Löwdin's projections, Sn's valence shell holds 1.92 s and 1.68 p electrons, of which the p orbital along the axis of Vzz holds 0.55 electrons, and the two across it 0.57 each on average. These counts move charge from anions to cations, so they compare only between sites with like neighbours, and to about 0.03 electron. In our tests an imbalance of under 0.2 electron followed the gradient poorly. In a few test crystals an s electron was worth about +3.6 mm/s of shift, and a p electron −0.4.", "The remaining notes are on the crystal's structure and ground state.", "At its size, the gap in r²SCAN+rVV10 is typically 20 to 40% too narrow, by our tests, and can be under half the real one."]}, "run_times": {"this_property": ["r²SCAN+rVV10 single point with electric field gradients (8 atoms, 200 k-points): 31 s on 4 vCPUs (Intel Xeon).", "r²SCAN+rVV10 single point (8 atoms, 200 k-points): 34 s on 4 vCPUs (Intel Xeon).", "Together these used 4.3 vCPU-minutes."]}}